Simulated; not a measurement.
{"formula": "MnNi2Zn2", "space_group": "C2/m", "property": "magnetocrystalline anisotropy and orbital moments", "method": {"name": "r²SCAN with spin–orbit coupling, in the projected form, by second variation, summed by tetrahedra", "program": "dft", "known_error": "On 20 ferromagnetic metals in our tests, given their measured structures and orders, it had the measured easy direction for 16 and the anisotropy constant within a factor of two for 10, but another order can reverse its sign. r²SCAN has no unique form for spins that can tilt. On 60 random magnets with small cells, in the DFT code but with smearing, older PAW data and coarser k-meshes, the spin–orbit part in its multicollinear form, which we trust less, differed from the projected form's by a median of 21%, and had the other sign for 6. In the projected form, second variation came within 10% of self-consistent runs for 56 of the 58 of those that had both."}, "notes": ["The anisotropy field is 2K/M, the magnetic hardness is √(K/μ₀M²), and the bound on the energy product is for a coercivity as large as that field.", "The anisotropy is for 0 K, and includes the dipolar energy. We haven't tested the orbital moments against measurements.", "The remaining notes are on the crystal's structure and ground state.", "r²SCAN can give a metal moments that are too large, or that the real one lacks, and can choose the wrong order."], "structure": {"cell": {"a": 7.833, "b": 3.718, "c": 5.516, "beta": 130.89}, "sites": [["Mn", "2a", 0, 0, 0], ["Ni", "4i", 0.4054, 0, 0.203], ["Zn", "4i", 0.1996, 0, 0.6131]], "relaxed_in": "r²SCAN", "starting_structure": "a calculated one from the Alexandria database"}, "values": {"anisotropy_constant_MJ_per_m3": 0.044, "anisotropy_energy_meV_per_magnetic_atom": 0.017, "easy_axis": "[0.28 0 1]", "hard_axis": "[1 0 0.48]", "direction_is_clear_of_the_k_point_error": true, "anisotropy_field_T": 0.14, "magnetic_hardness_parameter": 0.29, "bound_on_the_energy_product_kJ_per_m3": 73, "spin_magnetisation_T": 0.81, "orbital_moments_μB": {"spins along [0.28 0 1]": {"Mn": 0.016, "Ni": 0.017}, "spins along b": {"Mn": 0.016, "Ni": 0.02}}}, "ground_state": {"method": "r²SCAN", "program": "dft", "energy_above_hull_meV_per_atom": 48, "magnetic_order": "ferromagnetic"}, "notes_on_the_results": {"notes": ["Spin–orbit coupling is added to the collinear state by second variation. In r²SCAN the spin moments within atomic spheres are Mn 3.62, Ni 0.36, Zn −0.04 μB. The magnetic atoms are taken to be those of Mn.", "The easiest direction is [0.28 0 1]. Spins along b cost 0.0166 meV per magnetic atom more, and along [1 0 0.48], the hardest, 0.0614. The barrier between the first two is K = 0.044 MJ/m³, to within about 0.011 from the k-points and how they are summed.", "In meV per magnetic atom, the energy along b less that along [0.28 0 1] is made of +0.046 from spin–orbit coupling in second variation with smearing, −0.001 from removing the smearing and −0.028 from the dipolar fields between the atoms (without a sample's shape). Half the change in each element's spin–orbit energy is Mn +0.090, Ni −0.036, Zn −0.007. That splits what two elements cause together equally between them, and would add up to the first part if second order were exact.", "Orbital moments are means over a site's atoms, projected on orthogonalised (Löwdin) atomic orbitals, in second variation, and positive where parallel to the atom's spin.", "The dipolar part is summed over the spin density of the run without spin–orbit coupling. It leaves out each atom's field on itself, taking an atom to be all the points that lie nearest to it. With touching spheres as the atoms, it would be −0.026 meV per magnetic atom, in place of −0.028.", "In its projected form, r²SCAN sees the spin density only along the direction that is being tested, so a tilt of the spins away from that direction has no exchange field.", "The finest k-mesh has 5,600 points. The directions' energies are summed on it by tetrahedra, which have no smearing but converge more slowly with the k-mesh. The density, the spin and orbital moments and the elements' shares have a Gaussian smearing of 0.1 eV. The PAW data and the cutoff, of 528 eV, are the defaults of the DFT code."]}, "run_times": {"this_property": ["r²SCAN single point (5 atoms, 700 k-points, spin-polarised): 17 s on 4 vCPUs (Intel Xeon).", "NumPy and SciPy, dipolar sum over the spin density: 2 s on 4 vCPUs (Intel Xeon).", "r²SCAN single point with force-theorem magnetic anisotropy, continued from the converged state (5 atoms, 700 k-points, 5,600-point k-mesh for the non-self-consistent bands, spin-polarised): 3.5 min on 4 vCPUs (Intel Xeon).", "Together these used 15 vCPU-minutes."]}}